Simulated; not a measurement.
{"formula": "Fe13Zn3", "space_group": "Amm2", "property": "orbital make-up of the electronic states", "method": {"name": "r²SCAN, with Löwdin's projections of the states", "program": "our DFT code", "known_error": "In our tests on 61 crystals, our DFT code and VASP agreed within 0.05 eV on a centre and 1 point on a share nine times in ten, but another choice of orbitals often changes a share by 10 to 60% of itself, and typically moves a centre by 0.1 eV, or by 0.3 for an early metal's d and 0.7 for a metal's p."}, "notes": ["Our DFT code projects the states on free atoms' orbitals, made orthogonal by Löwdin's method, and our own script averages over energy, so counts and shares are approximate.", "A shell's centre is the mean energy of the middle 80% of its filled states, over all its element's atoms, and its marks are the means around their 10% and 90% points. Its count includes its share of the bonds, so a formally empty shell has one too.", "In our tests against measurement (in arXiv:1505.05245 and arXiv:2007.11150), r²SCAN put the d states of Zn and Cd 1.6 to 3.2 eV too high.", "Energies are from the Fermi level, and states are counted down to −12 eV, or −17 for Zn 3d. A shell may have gaps between its marks, so its centre is a mean and needn't be a level. Weight in a distant band can pull a mark far out, and the centre too.", "Densities of states are of both spins, and are converged to about 5%, except beside narrow peaks and in dips. Those at the Fermi level are averaged over about 0.1 eV, so beside a steep edge they take in its tail.", "The rest of the states lies in shells that aren't named, such as most elements' outer s, or in no orbital, as between the atoms. Most metals' empty p shells aren't projected on, so their neighbours' counts and shares take in part of that weight.", "The remaining notes are on the crystal's structure and ground state.", "r²SCAN puts the magnetic metals Cr, Fe and Co too low in energy beside many of their compounds, so one that has been made can seem unstable, most of all where that element is among its competing phases.", "r²SCAN can give a metal moments that are too large, or that the real one lacks, and can choose the wrong order."], "values": {"filled_shells": {"Fe 3d": {"electrons_per_atom": 6.8, "centre_eV": -2.5, "lower_mark_eV": -4.5, "upper_mark_eV": -0.8}, "Zn 3d": {"electrons_per_atom": 9.9, "centre_eV": -7.55, "lower_mark_eV": -7.9, "upper_mark_eV": -7.0}}, "states_at_the_fermi_level_per_eV_per_atom": 0.61, "mean_states_per_eV_per_atom_in_ranges_from_the_fermi_level": {"−1.5 to 0 eV": 1.08, "−0.3 to 0 eV": 0.67, "0 to 0.3 eV": 0.53, "0 to 1.5 eV": 0.54}, "shares_at_the_fermi_level_percent": {"Fe 3d": 78, "Zn 3d": 1, "the rest": 21}, "states_at_the_fermi_level_per_eV_per_atom_of_its_element": {"Fe 3d": 0.59, "Zn 3d": 0.022}}, "structure": {"cell": {"a": 5.863, "b": 8.115, "c": 8.114}, "sites": [["Fe", "2a", 0, 0, -0.0056], ["Fe", "2a", 0, 0, 0.4908], ["Fe", "2b", 0.5, 0, 0], ["Fe", "4c", 0.2469, 0, 0.2452], ["Fe", "4d", 0, 0.2458, 0.2402], ["Fe", "4e", 0.5, 0.2431, 0.2437], ["Fe", "8f", 0.2472, 0.247, 0.9937], ["Zn", "2b", 0.5, 0, 0.4927], ["Zn", "4c", 0.251, 0, 0.7448]], "relaxed_in": "r²SCAN", "starting_structure": "a calculated one from the Alexandria database"}, "ground_state": {"method": "r²SCAN", "program": "our DFT code", "energy_above_hull_meV_per_atom": 26, "magnetic_order": "ferromagnetic"}, "notes_on_the_results": {"notes": ["Within 1.5 eV of the Fermi level the density of states, per eV and atom and averaged over about 0.1 eV, is highest (1.59) at −1.20 eV. Within 1.5 eV of the Fermi level it is lowest (0.41) at +0.65 eV."]}, "run_times": {"this_property": ["Our DFT code, r²SCAN single point with density of states (16 atoms, 6×6×6 k-mesh, 1,584-point k-mesh for the density of states, spin-polarised): 7.6 min on 16 vCPUs (Intel Xeon)."]}}